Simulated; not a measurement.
{"formula": "Ti5RuIr4", "space_group": "P4/mmm", "property": "orbital make-up of the electronic states", "method": {"name": "r²SCAN, with Löwdin's projections of the states", "program": "our DFT code", "known_error": "In our tests on 61 crystals, our DFT code and VASP agreed within 0.05 eV on a centre and 1 point on a share nine times in ten, but another choice of orbitals often changes a share by 10 to 60% of itself, and typically moves a centre by 0.1 eV, or by 0.3 for an early metal's d and 0.7 for a metal's p."}, "notes": ["Our DFT code projects the states on free atoms' orbitals, made orthogonal by Löwdin's method, and our own script averages over energy, so counts and shares are approximate.", "A shell's centre is the mean energy of the middle 80% of its filled states, over all its element's atoms, and its marks are the means around their 10% and 90% points. Its count includes its share of the bonds, so a formally empty shell has one too.", "Energies are from the Fermi level, and states are counted down to −12 eV, or −17 for Ti 3d. A shell may have gaps between its marks, so its centre is a mean and needn't be a level. Weight in a distant band can pull a mark far out, and the centre too.", "Densities of states are of both spins, and are converged to about 5%, except beside narrow peaks and in dips. Those at the Fermi level are averaged over about 0.1 eV, so beside a steep edge they take in its tail.", "The rest of the states lies in shells that aren't named, such as most elements' outer s, or in no orbital, as between the atoms. Most metals' empty p shells aren't projected on, so their neighbours' counts and shares take in part of that weight.", "These states are calculated without spin–orbit coupling, which would split Ir 5d."], "structure": {"cell": {"a": 3.162, "c": 14.829}, "sites": [["Ti", "1a", 0, 0, 0], ["Ti", "2g", 0, 0, 0.1993], ["Ti", "2g", 0, 0, 0.4002], ["Ru", "1d", 0.5, 0.5, 0.5], ["Ir", "2h", 0.5, 0.5, 0.0994], ["Ir", "2h", 0.5, 0.5, 0.2986]], "relaxed_in": "r²SCAN", "starting_structure": "a calculated one from the Alexandria database"}, "values": {"filled_shells": {"Ti 3d": {"electrons_per_atom": 2.8, "centre_eV": -3.19, "lower_mark_eV": -5.6, "upper_mark_eV": -0.5}, "Ru 4d": {"electrons_per_atom": 7.4, "centre_eV": -3.29, "lower_mark_eV": -4.9, "upper_mark_eV": -1.9}, "Ir 5d": {"electrons_per_atom": 8.0, "centre_eV": -3.95, "lower_mark_eV": -5.6, "upper_mark_eV": -1.9}}, "states_at_the_fermi_level_per_eV_per_atom": 0.91, "mean_states_per_eV_per_atom_in_ranges_from_the_fermi_level": {"−1.5 to 0 eV": 0.38, "−0.3 to 0 eV": 0.86, "0 to 0.3 eV": 1.25, "0 to 1.5 eV": 1.71}, "shares_at_the_fermi_level_percent": {"Ti 3d": 58, "Ir 5d": 29, "Ru 4d": 4, "the rest": 9}, "states_at_the_fermi_level_per_eV_per_atom_of_its_element": {"Ti 3d": 1.05, "Ru 4d": 0.33, "Ir 5d": 0.67}}, "ground_state": {"method": "r²SCAN", "program": "our DFT code", "energy_above_hull_meV_per_atom": 76, "magnetic_order": "none"}, "notes_on_the_results": {"notes": ["Within 1.5 eV of the Fermi level the density of states, per eV and atom and averaged over about 0.1 eV, is highest (1.93) at +1.25 eV. Within 1.5 eV of the Fermi level it is lowest (0.18) at −0.95 eV."]}, "run_times": {"this_property": ["Our DFT code, r²SCAN single point with density of states (10 atoms, 363 k-points, 2,205-point k-mesh for the density of states): 19 s on 16 vCPUs (AMD EPYC)."]}}